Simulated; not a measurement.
{"formula": "Zr3Cu3Al2", "space_group": "P6_3/mcm", "property": "electric field gradients and quadrupole couplings", "method": {"name": "r²SCAN", "program": "dft", "known_error": "In our tests on 74 crystals, 83 quadrupole couplings of various elements lay typically 10% from the measured ones, and within 25% four times in five, though small ones can be far off."}, "notes": ["The gradients are for atoms at rest. Vzz is the tensor's principal value of largest size. A coupling is the size of eQVzz/h, for the isotope's tabulated quadrupole moment Q (Stone, IAEA, INDC(NDS)-0833, 2021)."], "caution": "Some of these results are doubtful; see the notes after them.", "structure": {"cell": {"a": 7.705, "c": 5.194}, "sites": [["Zr", "6g", 0.2541, 0, 0.25], ["Cu", "6g", 0.596, 0, 0.25], ["Al", "4d", "1/3", "2/3", 0]], "relaxed_in": "r²SCAN", "starting_structure": "a calculated one from the Alexandria database"}, "values": {"sites": {"Zr": {"Vzz_1e21_V_per_m2": -4.64, "asymmetry": 0.67, "isotope": "91Zr", "quadrupole_coupling_size_MHz": 19.7, "highest_NQR_line_MHz": 5.51}, "Cu": {"Vzz_1e21_V_per_m2": -0.16, "asymmetry": 0.3, "Vzz_axis": "at right angles to c", "isotope": "63Cu", "quadrupole_coupling_size_MHz": 0.871, "highest_NQR_line_MHz": 0.442}, "Al": {"Vzz_1e21_V_per_m2": -0.21, "asymmetry": 0.0, "isotope": "27Al", "quadrupole_coupling_size_MHz": 0.735, "highest_NQR_line_MHz": 0.22}}}, "ground_state": {"method": "r²SCAN", "program": "dft", "energy_above_hull_meV_per_atom": 92, "magnetic_order": "none"}, "notes_on_the_results": {"notes": ["At Cu, a coarser mesh of k-points changes the gradient by 14%.", "By Löwdin's projections, Cu's d orbitals hold 9.65 electrons, and dxy + dx²−y² − (dxz + dyz)/2 − dz² is −0.02, with z along the axis of Vzz. These counts move charge from anions to cations, so they compare only between sites with like neighbours, and to about 0.03 electron. A positive imbalance makes Vzz more positive, but uneven p orbitals, which aren't counted, often outweigh it.", "At Zr and Al, a coarser mesh of k-points may change the gradient by up to a quarter, or by 0.04 × 10²¹ V/m² where it is small."]}, "run_times": {"this_property": ["r²SCAN single point with electric field gradients (16 atoms, 972 k-points): 20 s on 16 vCPUs (Intel Xeon).", "r²SCAN single point with electric field gradients (16 atoms, 490 k-points): 32 s on 4 vCPUs (Intel Xeon).", "r²SCAN single point (16 atoms, 490 k-points): 51 s on 4 vCPUs (Intel Xeon).", "Together these used 11 vCPU-minutes."]}}